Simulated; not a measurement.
{"film": "amorphous Hf₂Si₂O₅N₂", "gas": "NH₃", "bond": "Hf–O", "reaction": "Hf–O + NH₃ → Hf–NH₂ + H–O", "method": "Plane-wave PAW DFT in VASP 6.6.1, at Γ, in fixed periodic cells with one molecule and no spin. The learned potential PET-MAD, with D3(BJ), proposed paths from each bond's roomiest sides, chose the bonds that DFT repeats, and chose the optimiser's steps. r²SCAN+rVV10 converged every minimum and saddle on its own forces at 400 eV, and relaxed down both sides of each saddle. Vibrations, and the energies that an outcome or a doubt quotes, are also at those settings. The other energies are single points at those structures, at 600 eV and with harder PAW datasets for most non-metals, in r²SCAN+rVV10, r²SCAN, rev-vdW-DF2 and PBE0-D3(BJ), of which the last three may prefer other structures. The top and the products were also tried as a triplet and with opposed spins, in r²SCAN+rVV10.", "cells": "The film is modelled by 6 periodic cells, with no surface, which were chosen from 12 for a low energy, a wide gap and few dangling bonds. First the learned potential PET-MAD-S 1.6 quenched them from the melt at a median of about 70 K/ps, with springs to keep hot anions from pairing. r²SCAN, in an earlier build of our DFT code, then aged each by keeping whichever of over 100 local disturbances lowered it, and r²SCAN+rVV10 relaxed it to zero stress. This record uses 3 of them, with their atoms relaxed again in VASP.", "atoms_in_a_cell": {"Hf": 20, "N": 20, "O": 50, "Si": 20}, "check_against_measurements": "These reactions missed our check against the literature, which is thin, and covers only H₂O and H₂ at Si–O, Ge–O, Si–Si and Si–N. With zero-point energies, r²SCAN+rVV10's lowest energies of reaction were 0.5 to 1.6 eV under four measured enthalpies, in silica, a sodium silicate and amorphous silicon, with one sign right. That mean error of 1.1 eV, or 530% of their size, misses both our first mark of 35% and the looser 0.3 eV that replaced it. Looking afterwards, we found each measured value between our lowest and typical ones, so these quickly made cells' most strained bonds are probably weaker than those that such measurements see. Only two of three measured orders were right, as H₂ came out harder to free from silicon than from its nitride. Two barriers met their mark of 25% on average, which says little: H₂'s release from silicon was 36% too high, and SiO₂'s typical barrier for H₂O matched a value that a model only extrapolates from the growth of cracks.", "known_errors": "In 14 such reactions of small molecules, all four functionals put the top too low against CCSD(T), by 0.16 to 0.23 eV on average (12 to 18%). So their agreement doesn't bound the error, and a rate may be 10³ to 10⁴ times too high at 25 °C, though tunnelling would raise the true one. Their energies of reaction were 0.03 to 0.05 eV off (4 to 8%). At 26 bonds in films, none of them a sulphide or selenide, our second DFT code agreed in r²SCAN+rVV10 to about 0.01 eV (1 to 2%). So did a 2×2×2 mesh, but for In₂O₃ and silicon's Si–Si, where it was 0.05 to 0.08 eV higher (3 to 13%). The search can miss the molecule's lowest pose near a bond, which leaves a barrier too low. The rest is by the learned potential. In a cell twice as wide, tops moved by 0.05 eV on average (3%) and products by 0.08 eV (13%), mostly down. The choice of random bonds leaves a typical value unsure by about 0.2 eV (11% of a top, and 27% of an energy of reaction), and a lowest value depends on these cells' few most strained bonds. The search is less sure in a film with a metal. In three of six such cases, twice the effort found a top or products 0.3 to 0.4 eV lower (about half the lowest values' mean size). It moved medians by up to 0.4 eV (45% of their mean size) for H₂O, and by up to 1.9 eV (160%) for HBr in Al₂O₃, so a large molecule's typical values in a dense film mean little.", "definitions": "The molecule H–Y splits across one of the film's bonds M–X, to give M–Y and X–H. Here M is Hf, X is O, and Y is the molecule's N. At a metal, Y usually ends among several cations, of which M is only one and needn't be the nearest, so a film's different bonds can give much the same products. Energies over the free gas include the strain of making room in a cell of fixed volume, which a surface would spare, and which can outweigh the bonds' own energies in a dense film or for a large molecule. The molecule reacts alone, inside the film. A second molecule, a surface, a charge or a radical can lower the barrier greatly. Other reactions, as where H goes to an atom that isn't bonded to M, weren't searched, and may be easier or end lower. These products too may lie lower once they have moved further apart. The top is the path's highest saddle, and the barrier counts from the lowest minimum found before it, which is usually the intact molecule near the bond or bound to M. Its way through the film to that minimum isn't included, and may be the slower step. The potential also proposed other forms of the molecule and of the products near the path's two ends, and the ways between those and the path weren't followed. The energy of reaction is that of the products' lowest form found. Where the film relaxed lower once the gas was taken away, energies count from that. Rates are for one bond, by harmonic transition-state theory, with no tunnelling or back reaction. Only the molecule, M, X and X's own H vibrate, none more softly than 60 cm⁻¹. A prefactor goes with the barrier as given, and so holds the zero-point term. The rate at 1 bar is the rate once there times the chance that a molecule is there, in equilibrium with an ideal gas, and free energies have each gas at 1 bar. The film needn't last at these temperatures.", "search": "The cells have 244 such bonds. The potential searched 24 at random, and 24 more whose tops or products were their cell's lowest in a quicker look at the rest. At the random ones it found a saddle at 16, products that didn't last at 5, the molecule splitting at another bond first at 1, no path at 1 and other bonds reacting too or instead at 1. Those counts aren't DFT's.", "summary_eV": {"the lowest top over the free gas": {"r²SCAN+rVV10": -0.35, "r²SCAN": 0.0, "rev-vdW-DF2": -0.17, "PBE0-D3(BJ)": -0.31, "note": "With the gas taken from the path's start, the film relaxes to a form 0.82 eV over its first, so energies over the bare film may be too high by as much, and the barrier off by as much."}, "the barrier at the bond with the lowest top": {"r²SCAN+rVV10": 0.31, "r²SCAN": 0.32, "rev-vdW-DF2": 0.3, "PBE0-D3(BJ)": 0.35, "note": "With the gas taken from the path's start, the film relaxes to a form 0.82 eV over its first, so energies over the bare film may be too high by as much, and the barrier off by as much."}, "the lowest energy of reaction": {"r²SCAN+rVV10": -1.62, "r²SCAN": -1.25, "rev-vdW-DF2": -1.41, "PBE0-D3(BJ)": -1.55, "note": "M and X stay bonded."}, "a typical top over the free gas": {"r²SCAN+rVV10": 1.73, "r²SCAN": 2.06, "rev-vdW-DF2": 1.9, "PBE0-D3(BJ)": 1.71, "note": "It's over 3 bonds. M and X stay bonded at 3 of them."}, "a typical barrier": {"note": "None is given at a metal, where it would mostly measure dragging a bound molecule from another cation to a crowded bond."}, "a typical energy of reaction": {"r²SCAN+rVV10": 1.1, "r²SCAN": 1.44, "rev-vdW-DF2": 1.27, "PBE0-D3(BJ)": 1.07, "note": "It's over 3 bonds. M and X stay bonded at 3 of them."}}, "methods_agree_on": {"the sign of the lowest energy of reaction": true, "the sign of a typical energy of reaction": true, "the order of the bonds' tops": false, "the order of their energies of reaction": true}, "bonds": [{"cell": 1, "atoms_M_and_X": [17, 75], "chosen_for": "being typical", "outcome": "The path has one saddle. The molecule rests on another atom than M, and the barrier includes its move from there, where it may split more easily. M and X stay bonded in the products.", "over_the_free_gas_and_the_bare_film_eV": {"before the top": {"r²SCAN+rVV10": 0.11, "r²SCAN": 0.45, "rev-vdW-DF2": 0.29, "PBE0-D3(BJ)": 0.08}, "top": {"r²SCAN+rVV10": 1.82, "r²SCAN": 2.18, "rev-vdW-DF2": 1.92, "PBE0-D3(BJ)": 1.8}, "products": {"r²SCAN+rVV10": 1.33, "r²SCAN": 1.69, "rev-vdW-DF2": 1.41, "PBE0-D3(BJ)": 1.31}}, "barrier_eV": {"r²SCAN+rVV10": 1.7, "r²SCAN": 1.72, "rev-vdW-DF2": 1.64, "PBE0-D3(BJ)": 1.71}, "r²SCAN+rVV10": {"zero-point_energies_to_add_eV": {"before the top": 0.17, "top": 0.1, "products": 0.12}, "top's_imaginary_wavenumber_with_the_rest_of_the_film_held_per_cm": 273, "bare_film": {"M's_neighbours_Å": "O 2.00, O 2.02, O 2.03, O 2.06, N 2.17, O 2.25", "X's_neighbours_Å": "Si 1.63, Hf 2.03, Hf 2.65", "angles_at_X_from_M_degrees": [84, 131], "distances_Å": {"M–X": 2.03}, "Bader_charges": {"M": 2.63, "X": -1.5}, "gap_at_Γ_eV": {"r²SCAN+rVV10": 3.65, "PBE0-D3(BJ)": 5.32}}, "before the top": {"distances_Å": {"M–X": 2.06, "M–Y": 3.16, "Y–H": 1.02, "X–H": 1.87}, "Bader_charges": {"M": 2.62, "X": -1.5, "Y": -1.25, "H": 0.46}, "Y's_neighbours_Å": "H 1.01, H 1.02, H 1.02, Hf 2.38", "other_bonds_changed": {"made": {"Hf–N(Y)": 1}}, "gap_at_Γ_eV": {"r²SCAN+rVV10": 3.54, "PBE0-D3(BJ)": 5.22}}, "top": {"distances_Å": {"M–X": 2.2, "M–Y": 2.42, "Y–H": 2.39, "X–H": 0.98}, "Bader_charges": {"M": 2.63, "X": -1.44, "Y": -1.35, "H": 0.62}, "other_bonds_changed": {"made": {"Hf–N(Y)": 1}}, "gap_at_Γ_eV": {"r²SCAN+rVV10": 3.53, "PBE0-D3(BJ)": 5.23}}, "products": {"distances_Å": {"M–X": 2.17, "M–Y": 2.37, "Y–H": 3.7, "X–H": 1.01}, "Bader_charges": {"M": 2.62, "X": -1.48, "Y": -1.36, "H": 0.66}, "Y's_neighbours_Å": "H 1.02, H 1.02, Hf 2.24, Hf 2.37", "other_bonds_changed": {"made": {"Hf–N(Y)": 1}}, "gap_at_Γ_eV": {"r²SCAN+rVV10": 3.54, "PBE0-D3(BJ)": 5.23}}, "atoms_about_M_at_the_top_Å": "Hf(M) 0.00 0.00 0.00; O -1.99 0.22 -0.11; O -0.25 1.48 1.35; O 0.27 0.26 -2.04; O(X) 1.33 -1.74 -0.22; O -0.48 -1.39 1.66; N 1.88 1.17 -0.32; N(Y) -1.20 -1.93 -0.82; H(H) 1.16 -1.93 -1.17; H -1.59 -1.57 -1.69; Hf -2.47 -1.59 0.97; H -0.88 -2.88 -1.03; Hf 2.44 0.14 -2.25; Si 1.37 -3.27 0.54; O 1.61 -2.81 2.11; O 0.07 -4.19 0.46; O -4.02 -1.53 -0.75; N 2.85 -2.04 -2.66; O -2.51 -3.60 1.11; N 2.58 -3.94 -0.39; Si 2.83 -3.65 -2.05; N 1.57 -4.24 -2.96", "rates": {"25 °C": {"log10_prefactor_per_s": 13.9, "log10_rate_once_there_per_s": -14.9, "log10_rate_at_1_bar_per_s": -27.6, "its_range_over_the_methods": [-33.7, -27.3], "free_energy_of_reaction_eV": 1.92}, "400 °C": {"log10_prefactor_per_s": 13.4, "log10_rate_once_there_per_s": 0.7, "log10_rate_at_1_bar_per_s": -9.9, "its_range_over_the_methods": [-12.5, -9.7], "free_energy_of_reaction_eV": 2.59}, "900 °C": {"log10_prefactor_per_s": 13.3, "log10_rate_once_there_per_s": 6.0, "log10_rate_at_1_bar_per_s": -3.6, "its_range_over_the_methods": [-5.1, -3.5], "free_energy_of_reaction_eV": 3.43}}}}, {"cell": 2, "atoms_M_and_X": [5, 57], "chosen_for": "low products", "outcome": "The path has one saddle. The molecule rests on another atom than M, and the barrier includes its move from there, where it may split more easily. The products' lowest form is 0.34 eV under the path's own end. M and X stay bonded in the products.", "over_the_free_gas_and_the_bare_film_eV": {"before the top": {"r²SCAN+rVV10": -1.48, "r²SCAN": -1.14, "rev-vdW-DF2": -1.25, "PBE0-D3(BJ)": -1.45}, "top": {"r²SCAN+rVV10": -0.14, "r²SCAN": 0.19, "rev-vdW-DF2": 0.15, "PBE0-D3(BJ)": -0.18}, "products": {"r²SCAN+rVV10": -1.62, "r²SCAN": -1.25, "rev-vdW-DF2": -1.41, "PBE0-D3(BJ)": -1.55}}, "barrier_eV": {"r²SCAN+rVV10": 1.34, "r²SCAN": 1.33, "rev-vdW-DF2": 1.4, "PBE0-D3(BJ)": 1.27}, "r²SCAN+rVV10": {"zero-point_energies_to_add_eV": {"before the top": 0.13, "top": -0.01, "products": 0.07}, "top's_imaginary_wavenumber_with_the_rest_of_the_film_held_per_cm": 824, "bare_film": {"M's_neighbours_Å": "O 1.96, O 2.02, O 2.07, O 2.21, O 2.24, O 2.24", "X's_neighbours_Å": "Hf 1.89, Hf 1.96", "angles_at_X_from_M_degrees": [147], "distances_Å": {"M–X": 1.96}, "Bader_charges": {"M": 2.64, "X": -1.21}, "gap_at_Γ_eV": {"r²SCAN+rVV10": 3.14, "PBE0-D3(BJ)": 4.85}}, "before the top": {"distances_Å": {"M–X": 1.95, "M–Y": 3.64, "Y–H": 1.03, "X–H": 3.77}, "Bader_charges": {"M": 2.62, "X": -1.21, "Y": -1.33, "H": 0.44}, "Y's_neighbours_Å": "H 1.03, H 1.03, H 1.03, Hf 2.29", "other_bonds_changed": {"made": {"Hf–N(Y)": 1}}, "gap_at_Γ_eV": {"r²SCAN+rVV10": 3.27, "PBE0-D3(BJ)": 4.95}}, "top": {"distances_Å": {"M–X": 2.04, "M–Y": 2.5, "Y–H": 1.36, "X–H": 1.18}, "Bader_charges": {"M": 2.61, "X": -1.26, "Y": -1.46, "H": 0.55}, "other_bonds_changed": {"made": {"Hf–N(Y)": 1}}, "gap_at_Γ_eV": {"r²SCAN+rVV10": 3.23, "PBE0-D3(BJ)": 4.92}}, "products": {"distances_Å": {"M–X": 2.16, "M–Y": 2.25, "Y–H": 4.07, "X–H": 1.03}, "Bader_charges": {"M": 2.65, "X": -1.32, "Y": -1.47, "H": 0.64}, "Y's_neighbours_Å": "H 1.02, H 1.04, Hf 2.23, Hf 2.25", "other_bonds_changed": {"made": {"Hf–O": 1, "Hf–N(Y)": 1}, "parted": {"Hf–O": 1}}, "gap_at_Γ_eV": {"r²SCAN+rVV10": 3.33, "PBE0-D3(BJ)": 5.04}}, "atoms_about_M_at_the_top_Å": "Hf(M) 0.00 0.00 0.00; O 1.81 -0.17 0.81; O 0.93 1.51 -0.96; O(X) -0.07 -2.03 -0.22; H(H) -1.08 -1.74 0.31; O -0.28 1.49 1.44; O -0.84 -0.19 -2.08; N(Y) -2.05 -1.05 0.97; H -2.07 -0.23 1.58; O -0.17 -1.19 2.63; O 2.15 -0.37 -2.05; H -2.88 -0.99 0.38; Hf -0.47 -3.79 -1.03; Hf -1.53 -2.62 2.56; O -2.48 -3.41 -0.49; O -1.05 -3.14 -2.74; O -0.75 -4.08 1.13", "rates": {"25 °C": {"log10_prefactor_per_s": 14.8, "log10_rate_once_there_per_s": -7.8, "log10_rate_at_1_bar_per_s": -7.8, "its_range_over_the_methods": [-8.9, -6.7], "free_energy_of_reaction_eV": -1.09}, "400 °C": {"log10_prefactor_per_s": 13.6, "log10_rate_once_there_per_s": 3.6, "log10_rate_at_1_bar_per_s": 3.5, "its_range_over_the_methods": [2.9, 4.1], "free_energy_of_reaction_eV": -0.44}, "900 °C": {"log10_prefactor_per_s": 13.2, "log10_rate_once_there_per_s": 7.5, "log10_rate_at_1_bar_per_s": 5.3, "its_range_over_the_methods": [3.9, 5.5], "free_energy_of_reaction_eV": 0.37}}}}, {"cell": 2, "atoms_M_and_X": [5, 69], "chosen_for": "a low top", "outcome": "The path has one saddle. The molecule rests on another atom than M, and the barrier includes its move from there, where it may split more easily.", "over_the_free_gas_and_the_bare_film_eV": {"before the top": {"r²SCAN+rVV10": -0.66, "r²SCAN": -0.32, "rev-vdW-DF2": -0.47, "PBE0-D3(BJ)": -0.66}, "top": {"r²SCAN+rVV10": -0.35, "r²SCAN": 0.0, "rev-vdW-DF2": -0.17, "PBE0-D3(BJ)": -0.31}, "products": {"r²SCAN+rVV10": -0.52, "r²SCAN": -0.16, "rev-vdW-DF2": -0.35, "PBE0-D3(BJ)": -0.48}}, "barrier_eV": {"r²SCAN+rVV10": 0.31, "r²SCAN": 0.32, "rev-vdW-DF2": 0.3, "PBE0-D3(BJ)": 0.35}, "r²SCAN+rVV10": {"zero-point_energies_to_add_eV": {"before the top": 0.13, "top": 0.0, "products": 0.11}, "top's_imaginary_wavenumber_with_the_rest_of_the_film_held_per_cm": 424, "bare_film": {"M's_neighbours_Å": "O 1.96, O 2.02, O 2.07, O 2.21, O 2.24, O 2.24", "X's_neighbours_Å": "Si 1.68, Hf 2.16, Hf 2.24", "angles_at_X_from_M_degrees": [98, 142], "distances_Å": {"M–X": 2.24}, "Bader_charges": {"M": 2.64, "X": -1.51}, "gap_at_Γ_eV": {"r²SCAN+rVV10": 3.14, "PBE0-D3(BJ)": 4.85}}, "before the top": {"distances_Å": {"M–X": 2.8, "M–Y": 2.97, "Y–H": 1.05, "X–H": 1.67}, "Bader_charges": {"M": 2.61, "X": -1.52, "Y": -1.43, "H": 0.49}, "Y's_neighbours_Å": "H 1.02, H 1.04, H 1.05, Hf 2.18", "other_bonds_changed": {"made": {"Hf(M)–O": 1, "Hf–N(Y)": 1, "Hf–O": 2}, "parted": {"Hf(M)–O": 1, "Hf–O": 2}}, "gap_at_Γ_eV": {"r²SCAN+rVV10": 3.34, "PBE0-D3(BJ)": 5.04}}, "top": {"distances_Å": {"M–X": 2.91, "M–Y": 2.64, "Y–H": 1.35, "X–H": 1.15}, "Bader_charges": {"M": 2.6, "X": -1.49, "Y": -1.51, "H": 0.6}, "other_bonds_changed": {"made": {"Hf(M)–O": 1, "Hf–N(Y)": 1, "Hf–O": 2}, "parted": {"Hf(M)–O": 1, "Hf–O": 2}}, "gap_at_Γ_eV": {"r²SCAN+rVV10": 3.44, "PBE0-D3(BJ)": 5.14}}, "products": {"distances_Å": {"M–X": 3.13, "M–Y": 2.39, "Y–H": 2.32, "X–H": 1.0}, "Bader_charges": {"M": 2.62, "X": -1.49, "Y": -1.46, "H": 0.67}, "Y's_neighbours_Å": "H 1.02, H 1.04, Hf 2.15, Hf 2.39", "other_bonds_changed": {"made": {"Hf(M)–O": 1, "Hf–N(Y)": 1, "Hf–O": 2}, "parted": {"Hf(M)–O": 1, "Hf–O": 2}}, "gap_at_Γ_eV": {"r²SCAN+rVV10": 3.53, "PBE0-D3(BJ)": 5.23}}, "atoms_about_M_at_the_top_Å": "Hf(M) 0.00 0.00 0.00; O -1.39 -1.36 0.44; O 0.66 1.39 1.27; O -1.42 1.50 -0.21; O 1.41 1.02 -1.26; O 0.90 -1.29 1.51; H 1.29 -2.08 -0.21; H(H) 0.36 -1.36 -2.07; N(Y) 1.14 -2.05 -1.22; O(X) -0.05 -0.61 -2.84; H 2.04 -1.68 -1.61; Hf 1.65 0.59 -3.51; N -2.66 -1.33 -2.61; Si -1.51 -0.77 -3.67; O 3.10 -0.71 -2.61; O 0.30 -4.16 0.39; Hf 0.50 -4.04 -1.75; O -1.58 0.72 -4.30; O -0.08 -3.39 -3.44; N -1.44 -1.82 -5.02", "rates": {"25 °C": {"log10_prefactor_per_s": 14.9, "log10_rate_once_there_per_s": 9.6, "log10_rate_at_1_bar_per_s": 9.6, "its_range_over_the_methods": [4.8, 9.6], "free_energy_of_reaction_eV": 0.06}, "400 °C": {"log10_prefactor_per_s": 13.8, "log10_rate_once_there_per_s": 11.5, "log10_rate_at_1_bar_per_s": 7.0, "its_range_over_the_methods": [4.4, 7.0], "free_energy_of_reaction_eV": 0.72}, "900 °C": {"log10_prefactor_per_s": 13.5, "log10_rate_once_there_per_s": 12.2, "log10_rate_at_1_bar_per_s": 6.0, "its_range_over_the_methods": [4.5, 6.0], "free_energy_of_reaction_eV": 1.56}}}, "doubts": ["Some of these results are doubtful; see the notes after them."], "notes_on_the_results": {"doubts": ["With the gas taken from the path's start, the film relaxes to a form 0.82 eV over its first, so energies over the bare film may be too high by as much, and the barrier off by as much."]}}, {"cell": 2, "atoms_M_and_X": [5, 74], "chosen_for": "a low top", "outcome": "The path has one saddle. The molecule rests on another atom than M, and the barrier includes its move from there, where it may split more easily. With the rest of the film held, the reacting atoms have no unstable vibration at the top, so their softest stands in for it, and any rate is rougher.", "over_the_free_gas_and_the_bare_film_eV": {"top": {"r²SCAN+rVV10": -0.18, "r²SCAN": 0.13, "rev-vdW-DF2": 0.13, "PBE0-D3(BJ)": -0.29}, "products": {"r²SCAN+rVV10": -1.05, "r²SCAN": -0.69, "rev-vdW-DF2": -0.81, "PBE0-D3(BJ)": -1.01}}, "r²SCAN+rVV10": {"zero-point_energies_to_add_eV": {"before the top": 0.13, "top": 0.04, "products": 0.1}, "bare_film": {"M's_neighbours_Å": "O 1.96, O 2.02, O 2.07, O 2.21, O 2.24, O 2.24", "X's_neighbours_Å": "Hf 1.93, Hf 2.02", "angles_at_X_from_M_degrees": [104], "distances_Å": {"M–X": 2.02}, "Bader_charges": {"M": 2.64, "X": -1.22}, "gap_at_Γ_eV": {"r²SCAN+rVV10": 3.14, "PBE0-D3(BJ)": 4.85}}, "before the top": {"distances_Å": {"M–X": 2.09, "M–Y": 3.23, "Y–H": 1.05, "X–H": 1.57}, "Bader_charges": {"M": 2.64, "X": -1.26, "Y": -1.41, "H": 0.52}, "Y's_neighbours_Å": "H 1.02, H 1.03, H 1.05, Hf 2.13", "other_bonds_changed": {"made": {"Hf(M)–O": 1, "Hf–N(Y)": 1, "Hf–O": 2}, "parted": {"Hf(M)–O": 1, "Hf–O": 2}}, "gap_at_Γ_eV": {"r²SCAN+rVV10": 3.29, "PBE0-D3(BJ)": 4.99}}, "top": {"distances_Å": {"M–X": 2.29, "M–Y": 2.84, "Y–H": 1.51, "X–H": 1.03}, "Bader_charges": {"M": 2.65, "X": -1.32, "Y": -1.44, "H": 0.62}, "other_bonds_changed": {"made": {"Hf(M)–O": 1, "Hf–N(Y)": 1, "Hf–O": 2}, "parted": {"Hf(M)–O": 1, "Hf–O": 2}}, "gap_at_Γ_eV": {"r²SCAN+rVV10": 3.3, "PBE0-D3(BJ)": 4.99}}, "products": {"distances_Å": {"M–X": 3.3, "M–Y": 2.38, "Y–H": 2.11, "X–H": 0.98}, "Bader_charges": {"M": 2.65, "X": -1.32, "Y": -1.41, "H": 0.63}, "Y's_neighbours_Å": "H 1.02, H 1.03, Hf 2.14, Hf 2.38", "other_bonds_changed": {"made": {"Hf(M)–O": 1, "Hf–N(Y)": 1, "Hf–O": 2}, "parted": {"Hf–O": 2}}, "gap_at_Γ_eV": {"r²SCAN+rVV10": 3.3, "PBE0-D3(BJ)": 5.01}}, "atoms_about_M_at_the_top_Å": "Hf(M) 0.00 0.00 0.00; O -1.01 -1.39 0.90; O -1.51 1.41 0.09; O 0.50 1.33 1.52; O 1.57 1.11 -0.96; O(X) 2.01 -0.64 0.89; O -0.14 -0.46 -2.25; H(H) 1.94 -1.34 0.13; N(Y) 1.38 -2.33 -0.86; H 1.48 -1.91 -1.79; H 2.34 -2.68 -0.71; O 0.72 -1.91 3.12; O 3.14 -0.64 -2.13; Hf 2.46 -1.27 2.70; Hf 0.34 -4.09 -1.25; O 0.18 -4.26 0.90; O -0.23 -3.40 -2.93; N 3.28 -3.10 2.05; O 4.13 -3.11 -0.68; O 1.96 -4.95 -2.19", "rates": {"25 °C": {"log10_prefactor_per_s": 14.2, "its_range_over_the_methods": [1.9, 8.3], "free_energy_of_reaction_eV": -0.49}, "400 °C": {"log10_prefactor_per_s": 13.5, "log10_rate_at_1_bar_per_s": 5.6, "its_range_over_the_methods": [3.2, 6.4], "free_energy_of_reaction_eV": 0.15}, "900 °C": {"log10_prefactor_per_s": 13.3, "log10_rate_at_1_bar_per_s": 5.2, "its_range_over_the_methods": [3.9, 5.7], "free_energy_of_reaction_eV": 0.94}}}, "doubts": ["Some of these results are doubtful; see the notes after them."], "notes_on_the_results": {"doubts": ["With the gas taken from the path's start, the film relaxes to a form 0.59 eV over its first, so energies over the bare film may be too high by as much, and the barrier off by as much."]}}, {"cell": 3, "atoms_M_and_X": [11, 41], "chosen_for": "being typical", "outcome": "The path has one saddle. The barrier counts from another minimum of the molecule's, which lies 0.46 eV under the path's start. The molecule rests on another atom than M, and the barrier includes its move from there, where it may split more easily. M and X stay bonded in the products.", "over_the_free_gas_and_the_bare_film_eV": {"before the top": {"r²SCAN+rVV10": 0.13, "r²SCAN": 0.45, "rev-vdW-DF2": 0.45, "PBE0-D3(BJ)": 0.02}, "top": {"r²SCAN+rVV10": 1.56, "r²SCAN": 1.89, "rev-vdW-DF2": 1.8, "PBE0-D3(BJ)": 1.5}, "products": {"r²SCAN+rVV10": 0.89, "r²SCAN": 1.22, "rev-vdW-DF2": 1.17, "PBE0-D3(BJ)": 0.79}}, "barrier_eV": {"r²SCAN+rVV10": 1.43, "r²SCAN": 1.44, "rev-vdW-DF2": 1.35, "PBE0-D3(BJ)": 1.48}, "r²SCAN+rVV10": {"zero-point_energies_to_add_eV": {"before the top": 0.19, "top": 0.04, "products": 0.14}, "top's_imaginary_wavenumber_with_the_rest_of_the_film_held_per_cm": 433, "bare_film": {"M's_neighbours_Å": "O 2.04, O 2.05, N 2.07, O 2.19, N 2.25, O 2.32, O 2.33", "X's_neighbours_Å": "Si 1.65, Hf 2.12, Hf 2.33", "angles_at_X_from_M_degrees": [87, 108], "distances_Å": {"M–X": 2.33}, "Bader_charges": {"M": 2.57, "X": -1.49}, "gap_at_Γ_eV": {"r²SCAN+rVV10": 3.23, "PBE0-D3(BJ)": 4.96}}, "before the top": {"distances_Å": {"M–X": 2.27, "M–Y": 3.41, "Y–H": 1.02, "X–H": 2.9}, "Bader_charges": {"M": 2.58, "X": -1.49, "Y": -1.26, "H": 0.47}, "Y's_neighbours_Å": "H 1.02, H 1.02, H 1.02, Hf 2.18", "other_bonds_changed": {"made": {"Hf–N(Y)": 1, "Hf–O": 1}, "parted": {"Hf–N": 1}}, "gap_at_Γ_eV": {"r²SCAN+rVV10": 3.46, "PBE0-D3(BJ)": 5.19}}, "top": {"distances_Å": {"M–X": 2.82, "M–Y": 2.28, "Y–H": 1.44, "X–H": 1.07}, "Bader_charges": {"M": 2.56, "X": -1.48, "Y": -1.47, "H": 0.61}, "other_bonds_changed": {"made": {"Hf–N(Y)": 1}}, "gap_at_Γ_eV": {"r²SCAN+rVV10": 3.43, "PBE0-D3(BJ)": 5.15}}, "products": {"distances_Å": {"M–X": 2.79, "M–Y": 2.31, "Y–H": 2.58, "X–H": 0.97}, "Bader_charges": {"M": 2.55, "X": -1.46, "Y": -1.42, "H": 0.66}, "Y's_neighbours_Å": "H 1.02, H 1.02, Hf 2.19, Hf 2.31", "other_bonds_changed": {"made": {"Hf–N(Y)": 1, "Hf–O": 1}, "parted": {"Hf–N": 1}}, "gap_at_Γ_eV": {"r²SCAN+rVV10": 3.45, "PBE0-D3(BJ)": 5.17}}, "atoms_about_M_at_the_top_Å": "Hf(M) 0.00 0.00 0.00; O -0.16 0.98 1.77; O -1.76 -0.96 -0.59; N 0.60 -0.16 -2.01; N -1.31 1.60 -0.90; O 1.86 -0.86 0.97; N(Y) -0.44 -1.85 1.27; O 1.87 1.48 -0.26; H(H) 0.03 -2.51 0.07; H -1.43 -2.02 1.13; O(X) 0.82 -2.62 -0.64; Si 0.81 -1.89 -2.12; H -0.35 -2.04 2.26; Hf 1.32 -0.12 2.82; Hf 1.89 -2.89 1.26; N -0.51 -2.54 -2.92; N 2.51 -1.86 -2.39; O 1.43 -2.23 3.18; O -2.00 -2.72 3.00; O 0.66 -4.85 0.65", "rates": {"25 °C": {"log10_prefactor_per_s": 15.3, "log10_rate_once_there_per_s": -9.0, "log10_rate_at_1_bar_per_s": -22.2, "its_range_over_the_methods": [-27.7, -21.2], "free_energy_of_reaction_eV": 1.5}, "400 °C": {"log10_prefactor_per_s": 14.1, "log10_rate_once_there_per_s": 3.3, "log10_rate_at_1_bar_per_s": -7.5, "its_range_over_the_methods": [-9.9, -7.0], "free_energy_of_reaction_eV": 2.15}, "900 °C": {"log10_prefactor_per_s": 13.7, "log10_rate_once_there_per_s": 7.6, "log10_rate_at_1_bar_per_s": -2.2, "its_range_over_the_methods": [-3.6, -2.0], "free_energy_of_reaction_eV": 2.98}}}}, {"cell": 3, "atoms_M_and_X": [17, 47], "chosen_for": "being typical", "outcome": "The path has one saddle. M and X stay bonded in the products.", "over_the_free_gas_and_the_bare_film_eV": {"before the top": {"r²SCAN+rVV10": -0.67, "r²SCAN": -0.35, "rev-vdW-DF2": -0.51, "PBE0-D3(BJ)": -0.61}, "top": {"r²SCAN+rVV10": 1.81, "r²SCAN": 2.12, "rev-vdW-DF2": 1.98, "PBE0-D3(BJ)": 1.82}, "products": {"r²SCAN+rVV10": 1.09, "r²SCAN": 1.41, "rev-vdW-DF2": 1.22, "PBE0-D3(BJ)": 1.12}}, "barrier_eV": {"r²SCAN+rVV10": 2.47, "r²SCAN": 2.47, "rev-vdW-DF2": 2.49, "PBE0-D3(BJ)": 2.44}, "r²SCAN+rVV10": {"zero-point_energies_to_add_eV": {"before the top": 0.13, "top": 0.06, "products": 0.06}, "top's_imaginary_wavenumber_with_the_rest_of_the_film_held_per_cm": 335, "bare_film": {"M's_neighbours_Å": "O 1.89, O 2.02, O 2.11, N 2.12, N 2.17", "X's_neighbours_Å": "Si 1.60, Hf 1.89", "angles_at_X_from_M_degrees": [157], "distances_Å": {"M–X": 1.89}, "Bader_charges": {"M": 2.54, "X": -1.45}, "gap_at_Γ_eV": {"r²SCAN+rVV10": 3.23, "PBE0-D3(BJ)": 4.96}}, "before the top": {"distances_Å": {"M–X": 1.89, "M–Y": 2.39, "Y–H": 1.03, "X–H": 2.66}, "Bader_charges": {"M": 2.55, "X": -1.45, "Y": -1.24, "H": 0.44}, "Y's_neighbours_Å": "H 1.02, H 1.02, H 1.03, Hf 2.39", "gap_at_Γ_eV": {"r²SCAN+rVV10": 3.26, "PBE0-D3(BJ)": 4.99}}, "top": {"distances_Å": {"M–X": 2.08, "M–Y": 2.09, "Y–H": 2.11, "X–H": 0.99}, "Bader_charges": {"M": 2.52, "X": -1.43, "Y": -1.36, "H": 0.65}, "gap_at_Γ_eV": {"r²SCAN+rVV10": 2.81, "PBE0-D3(BJ)": 4.54}}, "products": {"distances_Å": {"M–X": 2.04, "M–Y": 2.1, "Y–H": 3.48, "X–H": 1.03}, "Bader_charges": {"M": 2.53, "X": -1.48, "Y": -1.38, "H": 0.69}, "Y's_neighbours_Å": "H 1.02, H 1.02, Hf 2.10", "gap_at_Γ_eV": {"r²SCAN+rVV10": 2.93, "PBE0-D3(BJ)": 4.69}}, "atoms_about_M_at_the_top_Å": "Hf(M) 0.00 0.00 0.00; O -0.99 0.37 1.69; N 1.53 1.34 0.41; O(X) -0.22 -1.85 -0.92; N(Y) 0.76 -1.42 1.33; O -2.05 0.45 -0.70; H(H) -0.62 -2.19 -0.08; N 0.13 1.13 -2.15; H 0.65 -1.23 2.31; Si -1.35 1.91 1.66; H 1.37 -2.23 1.23; O -1.12 2.75 0.27; Si 0.62 -3.21 -1.38; O 2.17 -3.15 -0.89; O -2.17 -2.20 -2.53; O -0.13 -4.25 -0.43; N 0.31 -3.38 -2.99; Si -1.10 -2.67 -3.62", "rates": {"25 °C": {"log10_prefactor_per_s": 13.7, "log10_rate_once_there_per_s": -28.1, "log10_rate_at_1_bar_per_s": -28.1, "its_range_over_the_methods": [-31.7, -27.6], "free_energy_of_reaction_eV": 1.61}, "400 °C": {"log10_prefactor_per_s": 13.2, "log10_rate_once_there_per_s": -5.4, "log10_rate_at_1_bar_per_s": -9.0, "its_range_over_the_methods": [-11.3, -9.0], "free_energy_of_reaction_eV": 2.24}, "900 °C": {"log10_prefactor_per_s": 13.0, "log10_rate_once_there_per_s": 2.4, "log10_rate_at_1_bar_per_s": -2.8, "its_range_over_the_methods": [-4.2, -2.8], "free_energy_of_reaction_eV": 3.03}}}}], "run_times": ["r²SCAN+rVV10 relaxation of the film alone, in VASP, 3 runs (110 atoms): 228 to 423 s each on 16 vCPUs (AMD EPYC, Intel Xeon).", "a search for the reaction's paths with the learned potential PET-MAD and D3(BJ), 3 runs (114 atoms): 5,641 to 7,916 s each on 8 vCPUs (AMD EPYC).", "r²SCAN+rVV10 search for the saddle and its two sides, in VASP, with the learned potential PET-MAD choosing the steps, 6 runs (114 atoms): 1,636 to 2,624 s each on 16 vCPUs (AMD EPYC, Intel Xeon).", "r²SCAN+rVV10 relaxation of the products, in VASP, with the learned potential PET-MAD choosing the steps, 6 runs (114 atoms): 247 to 478 s each on 16 vCPUs (AMD EPYC, Intel Xeon).", "single points in r²SCAN+rVV10, then rev-vdW-DF2, then r²SCAN, then PBE0-D3(BJ), in VASP, 22 runs (4 to 114 atoms): 165 to 3,401 s each on 16 vCPUs (AMD EPYC, Intel Xeon).", "r²SCAN+rVV10 vibrations of the reacting atoms, by finite differences, in VASP, 24 runs (110 to 114 atoms): 636 to 3,431 s each on 16 vCPUs (AMD EPYC, Intel Xeon).", "r²SCAN+rVV10 single points with no spin, opposed spins and as a triplet, in VASP, 12 runs (114 atoms): 924 to 4,336 s each on 16 vCPUs (AMD EPYC, Intel Xeon).", "r²SCAN+rVV10 relaxation of the film once the gas is taken out, in VASP, with the learned potential PET-MAD choosing the steps, 6 runs (110 atoms): 361 to 567 s each on 16 vCPUs (AMD EPYC, Intel Xeon).", "r²SCAN+rVV10 relaxation and vibrations of the free gas, in VASP (4 atoms): 650 s on 16 vCPUs (Intel Xeon)."]}